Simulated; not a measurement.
{"formula": "Ag3ZnCr8Se16", "space_group": "R3m", "property": "relaxed structure and formation energy", "method": {"name": "r²SCAN", "program": "dft", "known_error": "On magnetic metals in our tests, it missed measured formation enthalpies by 0.08 eV per atom and volumes by 2% on average. Its competing phases and elements may have used any of our builds. Put on one zero, their energies agreed within 0.13 meV per atom in nine of ten, but about one magnetic run in fifty ended in another state."}, "notes": ["A learned potential took the relaxation's first steps, and DFT finished it. No distortion of lower symmetry was looked for, except any that an order of spins or orbitals brings, so the crystal may be unstable against one.", "The hull is built from a list of measured and predicted phases of these elements, in the same method. Most of those were relaxed by a learned potential and then loosely by DFT, which in a few left the potential's cell as it was.", "In our tests the cohesive energies of 22 transition metals missed by 0.4 eV per atom on average, and a compound carries its elements' errors in proportion.", "The states at the Fermi level are averaged over about 0.1 eV.", "A label such as Ag1 counts that element's sites, in the structure's order.", "Our list of phases has no other structure of this formula, so none was compared.", "Without a U, r²SCAN can turn an insulating sulfide or selenide with moments into a metal, as r²SCAN did GaV₄S₈ in our tests, though most such metals had no gap in HSE06 either.", "r²SCAN can give a metal moments that are too large, or that the real one lacks, and can choose the wrong order."], "structure": {"cell": {"a": 7.52, "c": 36.901}, "sites": [["Ag", "3a", 0, 0, 0], ["Ag", "3a", 0, 0, 0.1252], ["Ag", "3a", 0, 0, 0.4991], ["Zn", "3a", 0, 0, 0.6244], ["Cr", "3a", 0, 0, 0.3125], ["Cr", "3a", 0, 0, 0.8125], ["Cr", "9b", 0.1655, 0.8345, 0.896], ["Cr", "9b", 0.1667, 0.8333, 0.3948], ["Se", "3a", 0, 0, 0.1947], ["Se", "3a", 0, 0, 0.4299], ["Se", "3a", 0, 0, 0.6911], ["Se", "3a", 0, 0, 0.931], ["Se", "9b", 0.1485, 0.8515, 0.7678], ["Se", "9b", 0.1543, 0.8457, 0.2692], ["Se", "9b", 0.1843, 0.8157, 0.0225], ["Se", "9b", 0.1844, 0.8156, 0.523]], "relaxed_in": "r²SCAN", "before_relaxation": {"source": "a guess, made by putting other elements into another crystal's structure, and relaxing or resizing it with learned potentials", "space_group": "R3m", "cell": {"a": 7.545, "c": 36.898}, "sites": [["Ag", "3a", 0, 0, 0], ["Ag", "3a", 0, 0, 0.1252], ["Ag", "3a", 0, 0, 0.4997], ["Zn", "3a", 0, 0, 0.6244], ["Cr", "3a", 0, 0, 0.3127], ["Cr", "3a", 0, 0, 0.8119], ["Cr", "9b", 0.1657, 0.8343, 0.8961], ["Cr", "9b", 0.1671, 0.8329, 0.3949], ["Se", "3a", 0, 0, 0.1948], ["Se", "3a", 0, 0, 0.43], ["Se", "3a", 0, 0, 0.6911], ["Se", "3a", 0, 0, 0.9309], ["Se", "9b", 0.1489, 0.8511, 0.7679], ["Se", "9b", 0.1546, 0.8454, 0.2694], ["Se", "9b", 0.1845, 0.8155, 0.0226], ["Se", "9b", 0.185, 0.815, 0.5229]]}}, "values": {"formation_energy_eV_per_atom": -0.704, "energy_above_hull_meV_per_atom": 2, "cohesive_energy_eV_per_atom": 3.5, "band_gap_eV": 0.0, "states_at_fermi_level_per_eV_per_atom": 0.35, "unenhanced_sommerfeld_coefficient_mJ_per_K2_per_mol_of_atoms": 0.83, "density_g_per_cm3": 5.7, "volume_Å3_per_atom": 21.51, "magnetic_order": "ferromagnetic", "kind_of_order_is_decided_in_this_method": true, "net_moment_μB_per_formula_unit": 21.85, "dimensions_of_bonding": 3, "is_polar": true, "nearest_neighbours_Å": {"Zn–Se": 2.46, "Cr–Se": 2.51, "Ag–Se": 2.54}, "neighbours": {"Ag1, Ag2 and Ag3": "4 Se at 2.54 to 2.57 Å [AgSe₄ tetrahedron]", "Zn": "4 Se (1 at 2.46 and 3 at 2.47 Å) [ZnSe₄ tetrahedron]", "Cr1, Cr2, Cr3 and Cr4": "6 Se at 2.51 to 2.57 Å [CrSe₆ octahedron, angles 82 to 97°]", "Se1, Se2, Se4, Se5, Se7 and Se8": "3 Cr at 2.51 to 2.54 Å and 1 Ag at 2.54 to 2.57 Å", "Se3 and Se6": "1 Zn at 2.46 to 2.47 Å and 3 Cr at 2.56 to 2.57 Å"}, "shortest_distances_of_other_pairs_Å": {"Cr–Cr": 3.73}, "lowest_mixture_of_other_formulas": [{"formula": "AgCr2Se4", "space_group": "Fd-3m", "share_of_atoms": 0.75, "formation_energy_eV_per_atom": -0.652, "structure_is_by_analogy": true}, {"formula": "ZnCr2Se4", "space_group": "Fd-3m", "share_of_atoms": 0.25, "formation_energy_eV_per_atom": -0.869, "structure_is_from": "the Materials Project"}], "energy_above_that_mixture_meV_per_atom": 2}, "notes_on_the_results": {"notes": ["Through its 4 Se, each Ag shares corners with 12 Cr. Through its 4 Se, Zn shares corners with 12 Cr. Through its 6 Se, each Cr shares edges with 6 Cr, and corners with 3 to 6 Ag and 0 to 3 Zn.", "The formation energy is relative to fcc Ag, hcp Zn, antiferromagnetic bcc Cr and trigonal Se.", "The relaxed crystal is itself among the listed phases, one built by analogy with a form of Cu₃ZnCr₈Se₁₆.", "Its Fermi level lies about 0.5 eV below a gap of about 0.7 eV, with 3 holes between them for every 28 atoms."]}, "run_times": {"relaxation_and_ground_state": ["The learned potential PET-OMat, first guess at the structure, which DFT may not use (28 atoms): 17 s on 4 vCPUs (AMD EPYC).", "r²SCAN single point (28 atoms, 25 k-points, spin-polarised): 47 s on 4 vCPUs (AMD EPYC).", "r²SCAN single point, 26 runs: from 18 s (28 atoms, 108 k-points, light settings) to 2.8 min (56 atoms, 54 k-points, spin-polarised, light settings) on 16 vCPUs (AMD EPYC), summing to 25 min.", "r²SCAN relaxation, 4 runs (spin-polarised): from 45 s (28 atoms, 64 k-points, 4 steps) to 3.7 min (56 atoms, 98 k-points, 5 steps) on 16 vCPUs (AMD EPYC), summing to 6.3 min.", "r²SCAN single point with band energies, 4 runs (28 atoms, 196 k-points, spin-polarised): from 87 s (bands at 12 k-points) to 2.0 min (bands at 48 k-points) on 16 vCPUs (AMD EPYC), summing to 6.4 min.", "Together these used 10 vCPU-hours."]}}